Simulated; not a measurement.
{"formula": "MnTiF6·6H2O", "space_group": "R-3", "property": "electric field gradients and quadrupole couplings", "method": {"name": "r²SCAN+U+rVV10 (U = 1.7 eV on Mn and 1.4 eV on Ti)", "program": "dft", "known_error": "In our tests on 74 crystals, none a known magnet or with a U, 83 quadrupole couplings lay typically 10% from the measured ones, but small ones can be far off, and in four salts with nearly degenerate d orbitals Fe's Mössbauer splittings were mostly 1.6 to 3 times too large."}, "notes": ["The gradients are for atoms at rest. Vzz is the tensor's principal value of largest size. A coupling is the size of eQVzz/h, for the isotope's tabulated quadrupole moment Q (Stone, IAEA, INDC(NDS)-0833, 2021). A site's number counts its element's sites in the structure's order.", "The gradients are those of the magnetic state, whose order, uneven filling of the orbitals or slight distortion can give a site a gradient or an asymmetry that the structure's symmetry forbids. Where it makes a site's atoms differ, the largest is given. An NQR line leaves out the hyperfine field of that order, which would split it.", "Our tests had no ²H. Where water or a CH₃, NH₃ or NH₄ group turns, a measured coupling is an average, and can be far smaller.", "The remaining notes are on the crystal's structure and ground state.", "In our tests on oxides of divalent Mn or Ni, the gap in r²SCAN with a U was mostly too narrow, by up to 1.8 eV.", "r²SCAN+U+rVV10 can choose the wrong magnetic order, or give one to a crystal that really has none."], "caution": "The crystal's structure or ground state is in some doubt; see the notes after the results.", "structure": {"cell": {"a": 9.576, "c": 9.806}, "sites": [["Mn", "3a", 0, 0, 0], ["Ti", "3b", 0, 0, 0.5], ["O", "18f", -0.0007, 0.1855, 0.1259], ["H", "18f", -0.0356, 0.1658, 0.2205], ["H", "18f", 0.0376, 0.4587, 0.7835], ["F", "18f", 0.0942, 0.9091, 0.6097]], "relaxed_in": "r²SCAN+U+rVV10 (U = 1.7 eV on Mn and 1.4 eV on Ti)", "starting_structure": "a measured one from the Crystallography Open Database"}, "values": {"sites": {"Mn": {"Vzz_1e21_V_per_m2": -0.35, "asymmetry": 0.0, "Vzz_axis": "along c", "isotope": "55Mn", "quadrupole_coupling_size_MHz": 2.77, "highest_NQR_line_MHz": 0.832}, "Ti": {"Vzz_1e21_V_per_m2": 0.32, "asymmetry": 0.0, "isotope": "49Ti", "quadrupole_coupling_size_MHz": 1.9, "highest_NQR_line_MHz": 0.407}, "O": {"Vzz_1e21_V_per_m2": -14.5, "asymmetry": 0.72, "isotope": "17O", "quadrupole_coupling_size_MHz": 9.0, "highest_NQR_line_MHz": 2.5}, "H1": {"Vzz_1e21_V_per_m2": 3.81, "asymmetry": 0.13, "isotope": "2H", "quadrupole_coupling_size_MHz": 0.263, "highest_NQR_line_MHz": 0.206}, "H2": {"Vzz_1e21_V_per_m2": 3.78, "asymmetry": 0.13, "isotope": "2H", "quadrupole_coupling_size_MHz": 0.261, "highest_NQR_line_MHz": 0.204}, "F": {"Vzz_1e21_V_per_m2": 4.69, "asymmetry": 0.44}}}, "ground_state": {"method": "r²SCAN+U+rVV10", "program": "dft", "energy_above_hull_meV_per_atom": 0, "magnetic_order": "ferromagnetic", "kind_of_order_is_decided_in_this_method": false}, "notes_on_the_results": {"notes": ["By Löwdin's projections, Mn's d orbitals hold 5.19 electrons, and dxy + dx²−y² − (dxz + dyz)/2 − dz² is 0.00, with z along the axis of Vzz. These counts move charge from anions to cations, so they compare only between sites with like neighbours, and to about 0.03 electron. A positive imbalance makes Vzz more positive, but uneven p orbitals, which aren't counted, often outweigh it.", "The remaining notes are on the crystal's structure and ground state.", "The crystal's relaxation moved far from the starting structure.", "Its volume ends 5% smaller than in the measured structure from which it began. The calculation leaves out thermal and zero-point expansion.", "The magnetic order is undecided, since the lowest states are too close to rank with confidence."]}, "run_times": {"this_property": ["r²SCAN+U+rVV10 single point with electric field gradients (26 atoms, 160 k-points, spin-polarised): 17 s on 16 vCPUs (AMD EPYC).", "r²SCAN+U+rVV10 single point (26 atoms, 160 k-points, spin-polarised): 20 s on 16 vCPUs (AMD EPYC).", "Together these used 9.9 vCPU-minutes."]}}